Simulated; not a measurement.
{"formula": "Tl3CuZn2F9", "space_group": "C2/m", "property": "band gap", "method": {"name": "HSE06, without phonons or spin–orbit coupling, but for the values that name the coupling", "program": "dft", "known_error": "In our tests on 44 magnetic insulators of 3d metals, HSE06 missed the measured gap, mostly an edge of absorption, by 0.7 eV on average, and was usually too wide."}, "notes": ["The least direct gap is taken within one spin.", "Excitations within a partly filled d shell can absorb light far below this gap.", "That is with the moments along c, and is only an estimate, since a magnet's band edges may be other states in the two methods.", "Coordinates of k are in the reciprocal axes of the conventional cell.", "The remaining notes are on the crystal's structure and ground state.", "r²SCAN can choose the wrong magnetic order, or give one to a crystal that really has none."], "caution": "The crystal's structure or ground state is in some doubt; see the notes after the results.", "values": {"band_gap_eV": 3.16, "gap_type": "indirect", "valence_top_at": "zone-boundary point k = (0.5, 0.5, 0)", "conduction_bottom_at": "zone-boundary point k = (0.5, 0.5, −0.5)", "least_direct_gap_eV": 3.29, "least_direct_gap_at": "zone-boundary point k = (0.5, 0.5, −0.5)", "band_gap_with_spin_orbit_eV": 3.15, "sizes_of_the_largest_moments_within_atomic_spheres_μB": {"Cu": 0.83}}, "structure": {"cell": {"a": 10.289, "b": 5.736, "c": 7.165, "beta": 92.87}, "sites": [["Tl", "2a", 0, 0, 0], ["Tl", "4i", 0.3285, 0, 0.6642], ["Cu", "2c", 0, 0, 0.5], ["Zn", "4i", 0.3379, 0, 0.1641], ["F", "2b", 0, 0.5, 0], ["F", "4e", 0.25, 0.25, 0], ["F", "4i", 0.1868, 0, 0.326], ["F", "8j", 0.0738, 0.241, 0.6644]], "relaxed_in": "r²SCAN", "starting_structure": "a calculated one from the Alexandria database"}, "ground_state": {"method": "r²SCAN", "program": "dft", "energy_above_hull_meV_per_atom": 13, "band_gap_eV": 1.13, "band_gap_with_spin_orbit_eV": 1.12, "magnetic_order": "ferromagnetic", "kind_of_order_is_decided_in_this_method": false}, "notes_on_the_results": {"notes": ["Both edges belong to the minority spin.", "The gap with spin–orbit coupling is HSE06's, less the 0.01 eV that the coupling takes from the gap in r²SCAN on this structure.", "The remaining notes are on the crystal's structure and ground state.", "The crystal's relaxation began in space group P-3m1 with 15 atoms in the primitive cell, and didn't keep that symmetry.", "The magnetic order is undecided, since an order that lay near or below parallel spins in rougher runs has no final run on this structure."]}, "run_times": {"this_property": ["HSE06 single point with band energies (15 atoms, 36 k-points, bands at 5 k-points, spin-polarised): 68 s on 16 vCPUs (Intel Xeon)."]}}